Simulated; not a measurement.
{"material": "amorphous Si₀.₈B₀.₂O₁.₃₈N₀.₃₅ on InAs", "family": "amorphous insulators on silicon, germanium and other cubic channels", "design": {"channel": "InAs", "host": "Si", "guest": "B", "share": 0.2, "nitrogen": 0.2}, "what": "one periodic stack of amorphous Si₀.₈B₀.₂O₁.₃₈N₀.₃₅ and InAs(001), with two interfaces", "formula": "In48As40B13N25O100Si53", "method": "A stack is periodic, with two abrupt interfaces on InAs(001), and has no native oxide, interlayer, hydrogen or fixed charge. Both of the channel's faces end in In. The insulator has just enough extra anions to take the electrons of the faces' cut bonds. The insulator was melted and quenched between the faces by the learned potential PET-MAD, with every mass set to 25 u, under restraints that keep the channel whole, its back bonds free of anions, the anions apart and the film unpolarised. Then r²SCAN relaxed it for up to about eight steps at one k-point, with the channel's inner planes held, and lined up the two sides by the potentials at their atoms. The insulator's edges are medians over 6 cells of the glass alone, which PET-MAD quenched and r²SCAN relaxed. They are from PBE0 with 1/ε∞ of exact exchange, in one snapshot of PET-MAD's zero-point and 300 K vibrations. The channel's edges are HSE06's at r²SCAN's lattice, with the valence edge raised as spin–orbit coupling raises r²SCAN's. The code is our DFT code, but for the channel's lattice and spin–orbit shift and the glass's ε∞, which are VASP's.", "check_against_measurements": {"summary": "This method failed its check, against internal photoemission from one group on 12 channels and photoemission from seven groups on silicon. Between channels, a change in the insulator's conduction edge over the channel's valence edge was 0.68 eV off (root mean square), where 0.5 was allowed and predicting no change gives 0.70. A change of insulator was 0.69 eV off for electrons, against 0.64, and 0.87 for holes, against 0.92. Without silica, both were about twice as far off as predicting no change. Against internal photoemission, the conduction edges of insulators other than silica lay 0.5 eV too low on silicon, on average, and 0.5 eV too high on germanium. Barriers for holes were 0.7 eV too high on average, and Al₂O₃'s and HfO₂'s on silicon 0.9 to 2.3 eV too high. Nine of the alloy channels weren't compared, SiGe among them. The channel's gap, which the barrier for electrons subtracts, is unchecked, as are the density, the permittivity and the bonds.", "properties": {}}, "caveats": ["The potential feels no long-range field, and it sets where the ions near the interface end up, and so the interface's dipole. Melting eight pairs again in r²SCAN moved their mean barriers by up to 0.7 eV, and the standard errors leave that out.", "A stack has a gap if r²SCAN gives it over 0.3 eV at its one k-point. The others are averaged in, and the mean is unsound if they are the majority.", "By our own rule, a cell is partly crystallised if its cations' strongest Bragg peak is over half a perfect crystal's. Glassy ones have 0.15 to 0.4 of it, and some lie between.", "The hybrid's gaps of these glasses can miss those of real films by about 2 eV either way. Silica's is 9.9 eV against a measured 8.9 (Afanas'ev and Stesmans, 2000)."], "this_stack": {"electron_barrier_ev": 4.755, "hole_barrier_ev": 3.287, "r2scan_gap_at_one_k_point_ev": 0.304}, "mean_of_all_stacks": {"electron_barrier_ev": null, "hole_barrier_ev": null, "percent_with_a_gap": 40.0}, "partly_crystallised": false, "strongest_bragg_peak_of_the_cations": 0.169, "mean_atom_of_the_channel_faces": {"bonds_to_insulator_anions": 2.062, "bonds_to_insulator_cations": 0.188, "bonds_along_the_face": 0.125, "share_with_under_four_bonds": 0.062}, "largest_force_left_ev_angstrom": 0.089, "quench_ps": 13.8, "structure_from_learned_potential": {"lattice_angstrom": [[12.219, 0.0, 0.0], [0.0, 12.219, 0.0], [0.0, 0.0, 35.576]], "sites_fractional": [["In", 0.9712, 0.9683, 0.4176], ["In", 0.2566, 0.2869, 0.422], ["In", 0.9661, 0.5312, 0.4343], ["In", 0.27, 0.7487, 0.4335], ["In", 0.4879, 0.9768, 0.4408], ["In", 0.7847, 0.2817, 0.4331], ["In", 0.5087, 0.4837, 0.4297], ["In", 0.7969, 0.8198, 0.42], ["As", 0.1081, 0.4044, 0.3883], ["As", 0.3752, 0.1233, 0.3919], ["As", 0.1343, 0.8611, 0.3876], ["As", 0.3891, 0.6256, 0.3883], ["As", 0.6329, 0.3636, 0.3865], ["As", 0.8833, 0.1394, 0.3831], ["As", 0.6165, 0.8888, 0.388], ["As", 0.8588, 0.6388, 0.3836], ["In", 0.0088, 0.2606, 0.3424], ["In", 0.253, 0.001, 0.3457], ["In", 0.0023, 0.7482, 0.3427], ["In", 0.2537, 0.5089, 0.3449], ["In", 0.4982, 0.2436, 0.3451], ["In", 0.7516, 0.011, 0.3437], ["In", 0.503, 0.7532, 0.3438], ["In", 0.7456, 0.4967, 0.3432], ["As", 0.125, 0.125, 0.3005], ["As", 0.375, 0.375, 0.3005], ["As", 0.125, 0.625, 0.3005], ["As", 0.375, 0.875, 0.3005], ["As", 0.625, 0.125, 0.3005], ["As", 0.875, 0.375, 0.3005], ["As", 0.625, 0.625, 0.3005], ["As", 0.875, 0.875, 0.3005], ["In", 0.0, 0.0, 0.2576], ["In", 0.25, 0.25, 0.2576], ["In", 0.0, 0.5, 0.2576], ["In", 0.25, 0.75, 0.2576], ["In", 0.5, 0.0, 0.2576], ["In", 0.75, 0.25, 0.2576], ["In", 0.5, 0.5, 0.2576], ["In", 0.75, 0.75, 0.2576], ["As", 0.125, 0.375, 0.2147], ["As", 0.375, 0.125, 0.2147], ["As", 0.125, 0.875, 0.2147], ["As", 0.375, 0.625, 0.2147], ["As", 0.625, 0.375, 0.2147], ["As", 0.875, 0.125, 0.2147], ["As", 0.625, 0.875, 0.2147], ["As", 0.875, 0.625, 0.2147], ["In", 0.0, 0.25, 0.1717], ["In", 0.25, 0.0, 0.1717], ["In", 0.0, 0.75, 0.1717], ["In", 0.25, 0.5, 0.1717], ["In", 0.5, 0.25, 0.1717], ["In", 0.75, 0.0, 0.1717], ["In", 0.5, 0.75, 0.1717], ["In", 0.75, 0.5, 0.1717], ["As", 0.125, 0.125, 0.1288], ["As", 0.375, 0.375, 0.1288], ["As", 0.125, 0.625, 0.1288], ["As", 0.375, 0.875, 0.1288], ["As", 0.625, 0.125, 0.1288], ["As", 0.875, 0.375, 0.1288], ["As", 0.625, 0.625, 0.1288], ["As", 0.875, 0.875, 0.1288], ["In", 0.9962, 0.0006, 0.086], ["In", 0.236, 0.2693, 0.0885], ["In", 0.0049, 0.4983, 0.0879], ["In", 0.2462, 0.7539, 0.0859], ["In", 0.4964, 0.0024, 0.0904], ["In", 0.758, 0.2439, 0.0871], ["In", 0.5057, 0.4959, 0.0874], ["In", 0.7639, 0.7365, 0.0885], ["As", 0.1364, 0.3984, 0.0392], ["As", 0.3648, 0.1349, 0.0546], ["As", 0.1099, 0.8665, 0.0426], ["As", 0.3851, 0.6254, 0.0464], ["As", 0.6294, 0.3663, 0.0438], ["As", 0.8837, 0.1323, 0.04], ["As", 0.6383, 0.8791, 0.0543], ["As", 0.8843, 0.6139, 0.0438], ["In", 0.0197, 0.2611, 0.9989], ["In", 0.2119, 0.0365, 0.017], ["In", 0.0331, 0.6942, 0.9957], ["In", 0.2746, 0.5173, 0.9947], ["In", 0.5181, 0.2097, 0.0116], ["In", 0.7212, 0.0213, 0.0078], ["In", 0.491, 0.786, 0.0156], ["In", 0.782, 0.4607, 0.0046], ["N", 0.5356, 0.4677, 0.8342], ["Si", 0.6829, 0.5834, 0.9283], ["O", 0.2173, 0.6098, 0.7928], ["O", 0.4321, 0.1291, 0.4974], ["N", 0.8258, 0.1721, 0.8324], ["O", 0.682, 0.9788, 0.5513], ["Si", 0.5926, 0.6316, 0.5056], ["Si", 0.9233, 0.4861, 0.9414], ["O", 0.7523, 0.1465, 0.7199], ["O", 0.2159, 0.7445, 0.6093], ["B", 0.7418, 0.5189, 0.4749], ["O", 0.1066, 0.6924, 0.542], ["N", 0.8314, 0.4319, 0.4642], ["Si", 0.9426, 0.3569, 0.6538], ["O", 0.9461, 0.8649, 0.6961], ["O", 0.7191, 0.7255, 0.9255], ["N", 0.7911, 0.565, 0.5079], ["O", 0.5177, 0.0289, 0.9988], ["Si", 0.8803, 0.2857, 0.8052], ["Si", 0.2326, 0.1439, 0.9449], ["N", 0.315, 0.7518, 0.671], ["Si", 0.5366, 0.8988, 0.7562], ["O", 0.1422, 0.5503, 0.5955], ["Si", 0.5747, 0.3984, 0.7158], ["O", 0.728, 0.9025, 0.9668], ["N", 0.5263, 0.0428, 0.9242], ["O", 0.2145, 0.2833, 0.8216], ["O", 0.2947, 0.254, 0.9297], ["O", 0.3385, 0.7342, 0.8645], ["Si", 0.3718, 0.9754, 0.8155], ["O", 0.0194, 0.562, 0.9583], ["N", 0.676, 0.7542, 0.5163], ["O", 0.8277, 0.8674, 0.903], ["B", 0.918, 0.9393, 0.8912], ["O", 0.5806, 0.4349, 0.76], ["Si", 0.7967, 0.2715, 0.7198], ["O", 0.1352, 0.7095, 0.8453], ["Si", 0.1499, 0.5071, 0.6385], ["O", 0.8873, 0.0183, 0.8681], ["O", 0.4309, 0.9715, 0.8575], ["B", 0.6337, 0.7082, 0.7845], ["O", 0.597, 0.0843, 0.6707], ["O", 0.8762, 0.4733, 0.6544], ["Si", 0.7222, 0.1106, 0.5515], ["O", 0.9015, 0.8191, 0.8202], ["Si", 0.8002, 0.3208, 0.5852], ["O", 0.55, 0.6361, 0.7884], ["O", 0.2098, 0.6982, 0.9864], ["Si", 0.6718, 0.8998, 0.5119], ["O", 0.3255, 0.2288, 0.7585], ["O", 0.9031, 0.2939, 0.6934], ["B", 0.3086, 0.7524, 0.6304], ["B", 0.944, 0.8967, 0.7955], ["O", 0.63, 0.1711, 0.5259], ["O", 0.9235, 0.0079, 0.8032], ["O", 0.3415, 0.4817, 0.5163], ["O", 0.5992, 0.5476, 0.542], ["Si", 0.3691, 0.2324, 0.7156], ["O", 0.903, 0.6074, 0.8403], ["Si", 0.7114, 0.804, 0.8861], ["Si", 0.3162, 0.2168, 0.8029], ["O", 0.9919, 0.5144, 0.5221], ["N", 0.4314, 0.1975, 0.5665], ["O", 0.4642, 0.336, 0.8884], ["O", 0.3608, 0.6709, 0.9432], ["Si", 0.5105, 0.5086, 0.7885], ["N", 0.376, 0.3832, 0.4484], ["N", 0.7293, 0.4402, 0.6047], ["O", 0.4522, 0.8256, 0.7318], ["O", 0.006, 0.8679, 0.766], ["Si", 0.0098, 0.6473, 0.5143], ["Si", 0.9457, 0.484, 0.8507], ["O", 0.9283, 0.6825, 0.7366], ["N", 0.7527, 0.678, 0.7836], ["O", 0.2489, 0.2412, 0.6194], ["Si", 0.701, 0.175, 0.8574], ["O", 0.1845, 0.901, 0.8667], ["O", 0.9168, 0.7824, 0.9666], ["N", 0.3345, 0.8977, 0.4579], ["O", 0.7351, 0.7302, 0.8518], ["O", 0.4673, 0.9759, 0.7848], ["O", 0.7279, 0.591, 0.6499], ["O", 0.2727, 0.5507, 0.8615], ["O", 0.7036, 0.6273, 0.7168], ["O", 0.2792, 0.2729, 0.5072], ["O", 0.691, 0.1935, 0.904], ["B", 0.3543, 0.6236, 0.8687], ["Si", 0.3087, 0.1458, 0.5153], ["N", 0.7891, 0.5299, 0.9498], ["N", 0.4587, 0.5878, 0.8857], ["O", 0.4282, 0.264, 0.821], ["Si", 0.2163, 0.6715, 0.6956], ["O", 0.7775, 0.8246, 0.7257], ["O", 0.6021, 0.8702, 0.8862], ["N", 0.9744, 0.0576, 0.472], ["O", 0.5049, 0.2528, 0.9506], ["Si", 0.3459, 0.1691, 0.602], ["N", 0.5532, 0.6006, 0.6104], ["O", 0.5652, 0.9344, 0.4893], ["B", 0.2793, 0.9709, 0.4759], ["B", 0.549, 0.5346, 0.8674], ["O", 0.9158, 0.3752, 0.97], ["N", 0.2813, 0.5811, 0.7207], ["O", 0.4072, 0.1079, 0.7055], ["O", 0.4744, 0.3122, 0.7112], ["O", 0.2948, 0.8668, 0.8104], ["Si", 0.1689, 0.5831, 0.8332], ["O", 0.3096, 0.6486, 0.5543], ["Si", 0.4055, 0.3287, 0.9289], ["O", 0.3827, 0.4878, 0.7806], ["O", 0.2695, 0.4458, 0.644], ["O", 0.1156, 0.2086, 0.4562], ["N", 0.6321, 0.5537, 0.4665], ["Si", 0.1465, 0.9389, 0.9071], ["N", 0.3964, 0.8617, 0.9732], ["Si", 0.8403, 0.0624, 0.4874], ["Si", 0.8081, 0.8178, 0.9491], ["O", 0.5679, 0.5905, 0.9524], ["N", 0.3853, 0.4537, 0.95], ["N", 0.0788, 0.4737, 0.8342], ["O", 0.8259, 0.2953, 0.7644], ["O", 0.1308, 0.7572, 0.718], ["Si", 0.8323, 0.7038, 0.8208], ["O", 0.9407, 0.4664, 0.8965], ["Si", 0.7872, 0.6815, 0.5341], ["O", 0.233, 0.0493, 0.4952], ["O", 0.4111, 0.7562, 0.6115], ["N", 0.0828, 0.3824, 0.6521], ["Si", 0.5441, 0.9903, 0.8792], ["B", 0.7794, 0.4974, 0.6363], ["N", 0.145, 0.1577, 0.9809], ["O", 0.2648, 0.2724, 0.6911], ["Si", 0.5119, 0.3345, 0.8452], ["B", 0.8367, 0.8861, 0.7004], ["Si", 0.687, 0.0451, 0.7013], ["Si", 0.3711, 0.3702, 0.4947], ["Si", 0.2361, 0.7988, 0.844], ["O", 0.3312, 0.0654, 0.963], ["O", 0.3038, 0.0884, 0.8146], ["O", 0.464, 0.6632, 0.5018], ["N", 0.843, 0.3512, 0.5428], ["N", 0.3254, 0.1077, 0.5605], ["B", 0.0454, 0.1381, 0.4643], ["O", 0.6296, 0.274, 0.8416], ["O", 0.9104, 0.7278, 0.5305], ["B", 0.881, 0.0652, 0.8325], ["Si", 0.1914, 0.6586, 0.5743], ["O", 0.7631, 0.1401, 0.4627], ["Si", 0.3422, 0.614, 0.5114], ["O", 0.1803, 0.0656, 0.9122], ["O", 0.1774, 0.4196, 0.7677], ["O", 0.7572, 0.6459, 0.5771], ["O", 0.7858, 0.9364, 0.4885], ["O", 0.6687, 0.1591, 0.976], ["O", 0.0137, 0.283, 0.8], ["Si", 0.1204, 0.3641, 0.804], ["Si", 0.795, 0.697, 0.738], ["O", 0.617, 0.9804, 0.7337], ["O", 0.7835, 0.9698, 0.6833], ["Si", 0.0083, 0.7895, 0.7278], ["O", 0.4048, 0.0998, 0.6339], ["Si", 0.4447, 0.9924, 0.9628], ["Si", 0.4443, 0.5723, 0.933], ["Si", 0.5072, 0.2081, 0.5254], ["O", 0.2024, 0.8547, 0.9373], ["Si", 0.2653, 0.5244, 0.7608], ["Si", 0.6031, 0.1594, 0.9361], ["O", 0.4595, 0.9199, 0.6684], ["Si", 0.2903, 0.7753, 0.9592], ["O", 0.6093, 0.8173, 0.7827], ["O", 0.2584, 0.6579, 0.4808], ["O", 0.6501, 0.5391, 0.8867], ["O", 0.6943, 0.3469, 0.7072], ["Si", 0.6269, 0.6113, 0.6786], ["Si", 0.2158, 0.3266, 0.653], ["B", 0.4808, 0.6762, 0.6078], ["O", 0.8638, 0.3938, 0.832], ["O", 0.4915, 0.3325, 0.5117], ["O", 0.0221, 0.6565, 0.4693], ["O", 0.0121, 0.9249, 0.9097], ["O", 0.5561, 0.5027, 0.6889], ["Si", 0.4425, 0.7985, 0.6867], ["O", 0.7348, 0.1971, 0.5864], ["O", 0.548, 0.7195, 0.6781], ["Si", 0.6584, 0.5536, 0.5834], ["O", 0.8946, 0.2935, 0.6178], ["Si", 0.4681, 0.051, 0.6696], ["Si", 0.8735, 0.4504, 0.5148], ["O", 0.6352, 0.0575, 0.8548], ["O", 0.8403, 0.1036, 0.5308], ["O", 0.1327, 0.6113, 0.6655]]}, "structure_after_r2scan": {"lattice_angstrom": [[12.219, 0.0, 0.0], [0.0, 12.219, 0.0], [0.0, 0.0, 35.576]], "sites_fractional": [["In", 0.9667, 0.9548, 0.4144], ["In", 0.2465, 0.2779, 0.4214], ["In", 0.9595, 0.5182, 0.433], ["In", 0.2683, 0.7324, 0.4317], ["In", 0.4813, 0.9757, 0.4415], ["In", 0.7811, 0.2652, 0.4318], ["In", 0.5084, 0.4749, 0.4255], ["In", 0.7893, 0.8159, 0.4225], ["As", 0.1059, 0.4026, 0.3874], ["As", 0.3688, 0.1182, 0.3917], ["As", 0.1338, 0.8512, 0.3861], ["As", 0.3924, 0.621, 0.3856], ["As", 0.6338, 0.3518, 0.3843], ["As", 0.8863, 0.1341, 0.3815], ["As", 0.6137, 0.8909, 0.388], ["As", 0.8511, 0.6338, 0.3844], ["In", 0.0089, 0.2599, 0.3423], ["In", 0.2489, 0.9956, 0.346], ["In", 0.9954, 0.7417, 0.3435], ["In", 0.2527, 0.5067, 0.345], ["In", 0.4922, 0.2384, 0.3452], ["In", 0.7496, 0.0083, 0.3443], ["In", 0.505, 0.7551, 0.3439], ["In", 0.7426, 0.4929, 0.3435], ["As", 0.125, 0.125, 0.3005], ["As", 0.375, 0.375, 0.3005], ["As", 0.125, 0.625, 0.3005], ["As", 0.375, 0.875, 0.3005], ["As", 0.625, 0.125, 0.3005], ["As", 0.875, 0.375, 0.3005], ["As", 0.625, 0.625, 0.3005], ["As", 0.875, 0.875, 0.3005], ["In", 0.0, 0.0, 0.2576], ["In", 0.25, 0.25, 0.2576], ["In", 0.0, 0.5, 0.2576], ["In", 0.25, 0.75, 0.2576], ["In", 0.5, 0.0, 0.2576], ["In", 0.75, 0.25, 0.2576], ["In", 0.5, 0.5, 0.2576], ["In", 0.75, 0.75, 0.2576], ["As", 0.125, 0.375, 0.2147], ["As", 0.375, 0.125, 0.2147], ["As", 0.125, 0.875, 0.2147], ["As", 0.375, 0.625, 0.2147], ["As", 0.625, 0.375, 0.2147], ["As", 0.875, 0.125, 0.2147], ["As", 0.625, 0.875, 0.2147], ["As", 0.875, 0.625, 0.2147], ["In", 0.0, 0.25, 0.1717], ["In", 0.25, 0.0, 0.1717], ["In", 0.0, 0.75, 0.1717], ["In", 0.25, 0.5, 0.1717], ["In", 0.5, 0.25, 0.1717], ["In", 0.75, 0.0, 0.1717], ["In", 0.5, 0.75, 0.1717], ["In", 0.75, 0.5, 0.1717], ["As", 0.125, 0.125, 0.1288], ["As", 0.375, 0.375, 0.1288], ["As", 0.125, 0.625, 0.1288], ["As", 0.375, 0.875, 0.1288], ["As", 0.625, 0.125, 0.1288], ["As", 0.875, 0.375, 0.1288], ["As", 0.625, 0.625, 0.1288], ["As", 0.875, 0.875, 0.1288], ["In", 0.9972, 0.9988, 0.0848], ["In", 0.2378, 0.267, 0.0874], ["In", 0.0041, 0.4987, 0.0864], ["In", 0.245, 0.7539, 0.0851], ["In", 0.4951, 0.003, 0.0895], ["In", 0.7571, 0.2441, 0.086], ["In", 0.5053, 0.4959, 0.0865], ["In", 0.7614, 0.7388, 0.0874], ["As", 0.1339, 0.3934, 0.0369], ["As", 0.3612, 0.1307, 0.051], ["As", 0.1061, 0.8611, 0.0398], ["As", 0.3813, 0.622, 0.0438], ["As", 0.6261, 0.3623, 0.0411], ["As", 0.8797, 0.1286, 0.0378], ["As", 0.6328, 0.8772, 0.0512], ["As", 0.8798, 0.6121, 0.0411], ["In", 0.0148, 0.2568, 0.9958], ["In", 0.2057, 0.0324, 0.0133], ["In", 0.0271, 0.6838, 0.991], ["In", 0.2718, 0.5116, 0.9919], ["In", 0.5153, 0.2048, 0.0076], ["In", 0.7176, 0.017, 0.004], ["In", 0.4875, 0.7806, 0.0116], ["In", 0.7788, 0.4563, 0.0013], ["N", 0.5253, 0.4578, 0.8301], ["Si", 0.674, 0.5753, 0.9244], ["O", 0.2035, 0.5971, 0.7884], ["O", 0.4235, 0.1051, 0.4927], ["N", 0.8139, 0.1597, 0.8271], ["O", 0.6771, 0.957, 0.5486], ["Si", 0.5853, 0.6141, 0.5022], ["Si", 0.9144, 0.4788, 0.9369], ["O", 0.7398, 0.1296, 0.7152], ["O", 0.2071, 0.7285, 0.6042], ["B", 0.7368, 0.5038, 0.4721], ["O", 0.1, 0.6769, 0.5379], ["N", 0.8264, 0.4165, 0.4608], ["Si", 0.931, 0.3391, 0.6499], ["O", 0.9262, 0.8432, 0.6888], ["O", 0.7139, 0.7175, 0.9213], ["N", 0.785, 0.5471, 0.5055], ["O", 0.5116, 0.0255, 0.9942], ["Si", 0.8684, 0.2734, 0.8007], ["Si", 0.2258, 0.1371, 0.9409], ["N", 0.3025, 0.736, 0.6665], ["Si", 0.5217, 0.8855, 0.7524], ["O", 0.1328, 0.5315, 0.5909], ["Si", 0.5601, 0.3786, 0.7126], ["O", 0.7258, 0.8963, 0.9632], ["N", 0.5173, 0.0358, 0.9197], ["O", 0.2013, 0.27, 0.8167], ["O", 0.288, 0.2462, 0.925], ["O", 0.3245, 0.7232, 0.8613], ["Si", 0.3601, 0.9628, 0.8124], ["O", 0.0114, 0.5557, 0.9524], ["N", 0.6692, 0.7345, 0.513], ["O", 0.8203, 0.861, 0.8988], ["B", 0.9109, 0.9333, 0.8875], ["O", 0.5655, 0.4178, 0.7563], ["Si", 0.7833, 0.2549, 0.7158], ["O", 0.1227, 0.6976, 0.8408], ["Si", 0.1391, 0.489, 0.6342], ["O", 0.8834, 0.0071, 0.8622], ["O", 0.424, 0.9568, 0.8534], ["B", 0.6193, 0.6967, 0.7807], ["O", 0.5834, 0.0686, 0.666], ["O", 0.8643, 0.4552, 0.6496], ["Si", 0.7136, 0.0897, 0.5486], ["O", 0.8914, 0.8063, 0.8137], ["Si", 0.7917, 0.3025, 0.581], ["O", 0.5361, 0.6235, 0.7826], ["O", 0.2025, 0.6913, 0.9824], ["Si", 0.6639, 0.8785, 0.5098], ["O", 0.3141, 0.2045, 0.7547], ["O", 0.8887, 0.2762, 0.6888], ["B", 0.2981, 0.7347, 0.6262], ["B", 0.929, 0.8851, 0.7889], ["O", 0.6187, 0.1441, 0.5223], ["O", 0.9059, 0.9955, 0.7965], ["O", 0.3427, 0.4592, 0.5127], ["O", 0.5918, 0.5269, 0.5374], ["Si", 0.3554, 0.2123, 0.7117], ["O", 0.8903, 0.5952, 0.8342], ["Si", 0.7045, 0.7961, 0.8823], ["Si", 0.3047, 0.2035, 0.7995], ["O", 0.9868, 0.4969, 0.5174], ["N", 0.4101, 0.1895, 0.5591], ["O", 0.4565, 0.3255, 0.8843], ["O", 0.3518, 0.6648, 0.9387], ["Si", 0.4976, 0.4958, 0.7845], ["N", 0.3744, 0.3768, 0.4418], ["N", 0.7185, 0.4195, 0.6001], ["O", 0.4406, 0.8104, 0.7273], ["O", 0.9867, 0.8575, 0.7582], ["Si", 0.0008, 0.6316, 0.5119], ["Si", 0.933, 0.4729, 0.846], ["O", 0.912, 0.6662, 0.7315], ["N", 0.738, 0.6677, 0.7791], ["O", 0.241, 0.2216, 0.6168], ["Si", 0.6899, 0.1642, 0.8525], ["O", 0.169, 0.8898, 0.8634], ["O", 0.9136, 0.7709, 0.9602], ["N", 0.3282, 0.8857, 0.4524], ["O", 0.7265, 0.7239, 0.8475], ["O", 0.4498, 0.964, 0.7796], ["O", 0.71, 0.5672, 0.646], ["O", 0.2619, 0.5388, 0.8568], ["O", 0.6896, 0.6006, 0.7135], ["O", 0.276, 0.255, 0.4948], ["O", 0.6805, 0.1849, 0.8988], ["B", 0.342, 0.6126, 0.8649], ["Si", 0.2977, 0.1299, 0.5087], ["N", 0.7802, 0.5217, 0.9458], ["N", 0.4478, 0.5787, 0.8813], ["O", 0.4156, 0.2569, 0.8162], ["Si", 0.2022, 0.6566, 0.6911], ["O", 0.7548, 0.7999, 0.7166], ["O", 0.5942, 0.8604, 0.883], ["N", 0.965, 0.0415, 0.4689], ["O", 0.4983, 0.2457, 0.9466], ["Si", 0.3344, 0.1515, 0.5965], ["N", 0.5364, 0.5739, 0.6053], ["O", 0.5576, 0.9115, 0.4868], ["B", 0.2682, 0.9558, 0.4702], ["B", 0.5382, 0.5253, 0.8635], ["O", 0.91, 0.3686, 0.9655], ["N", 0.2677, 0.5682, 0.7165], ["O", 0.3878, 0.0896, 0.6975], ["O", 0.4627, 0.2893, 0.7077], ["O", 0.281, 0.8557, 0.8073], ["Si", 0.1569, 0.571, 0.8291], ["O", 0.3004, 0.6267, 0.5499], ["Si", 0.3985, 0.3213, 0.9251], ["O", 0.37, 0.4749, 0.7763], ["O", 0.2588, 0.4278, 0.6393], ["O", 0.0957, 0.1996, 0.4508], ["N", 0.6295, 0.5424, 0.4623], ["Si", 0.138, 0.9324, 0.9041], ["N", 0.3912, 0.8547, 0.9691], ["Si", 0.8303, 0.0428, 0.4835], ["Si", 0.8033, 0.8099, 0.9452], ["O", 0.559, 0.5863, 0.9478], ["N", 0.3781, 0.4469, 0.9456], ["N", 0.0659, 0.4618, 0.8293], ["O", 0.8129, 0.2813, 0.7599], ["O", 0.1132, 0.7427, 0.7116], ["Si", 0.8198, 0.6932, 0.8158], ["O", 0.928, 0.4581, 0.8917], ["Si", 0.7777, 0.6619, 0.5326], ["O", 0.2201, 0.0376, 0.487], ["O", 0.4012, 0.7357, 0.6075], ["N", 0.0716, 0.3648, 0.6474], ["Si", 0.5359, 0.9798, 0.8755], ["B", 0.7656, 0.476, 0.6324], ["N", 0.1366, 0.151, 0.9762], ["O", 0.2516, 0.2582, 0.6882], ["Si", 0.5012, 0.3245, 0.8409], ["B", 0.817, 0.8652, 0.6935], ["Si", 0.6725, 0.0293, 0.6969], ["Si", 0.3726, 0.3543, 0.4878], ["Si", 0.2223, 0.7879, 0.8411], ["O", 0.3235, 0.0586, 0.9592], ["O", 0.2936, 0.0767, 0.813], ["O", 0.4564, 0.6437, 0.4969], ["N", 0.8362, 0.33, 0.5383], ["N", 0.3038, 0.0974, 0.5542], ["B", 0.032, 0.1257, 0.4617], ["O", 0.6169, 0.2609, 0.8356], ["O", 0.9009, 0.7082, 0.5295], ["B", 0.8691, 0.0527, 0.8269], ["Si", 0.1831, 0.6399, 0.5704], ["O", 0.7525, 0.1155, 0.4569], ["Si", 0.3364, 0.5914, 0.5077], ["O", 0.1757, 0.0585, 0.9077], ["O", 0.1652, 0.4062, 0.7631], ["O", 0.7434, 0.6259, 0.5748], ["O", 0.7763, 0.9154, 0.4843], ["O", 0.6646, 0.1518, 0.9708], ["O", 0.0013, 0.2716, 0.7945], ["Si", 0.108, 0.3519, 0.7996], ["Si", 0.7784, 0.6774, 0.7331], ["O", 0.6025, 0.9658, 0.7294], ["O", 0.7661, 0.9528, 0.6778], ["Si", 0.9904, 0.7734, 0.7215], ["O", 0.402, 0.0767, 0.6249], ["Si", 0.4376, 0.9864, 0.9592], ["Si", 0.4356, 0.5662, 0.9288], ["Si", 0.4977, 0.1866, 0.5211], ["O", 0.1963, 0.8484, 0.9336], ["Si", 0.2524, 0.5119, 0.7568], ["Si", 0.5952, 0.1516, 0.9319], ["O", 0.4496, 0.9003, 0.663], ["Si", 0.2837, 0.7692, 0.9559], ["O", 0.594, 0.8058, 0.7794], ["O", 0.2523, 0.6299, 0.4759], ["O", 0.6401, 0.5323, 0.8826], ["O", 0.68, 0.3292, 0.703], ["Si", 0.6116, 0.5884, 0.6756], ["Si", 0.2048, 0.3094, 0.6495], ["B", 0.4687, 0.6535, 0.6045], ["O", 0.8522, 0.382, 0.8271], ["O", 0.4911, 0.3071, 0.5029], ["O", 0.0109, 0.6472, 0.4668], ["O", 0.0034, 0.9233, 0.9074], ["O", 0.5384, 0.4807, 0.6848], ["Si", 0.4306, 0.7803, 0.6826], ["O", 0.7253, 0.1788, 0.5822], ["O", 0.5342, 0.6979, 0.6739], ["Si", 0.6451, 0.5317, 0.5799], ["O", 0.8856, 0.2754, 0.6134], ["Si", 0.4555, 0.0319, 0.6634], ["Si", 0.8674, 0.4326, 0.512], ["O", 0.6259, 0.0457, 0.8501], ["O", 0.8292, 0.0849, 0.5264], ["O", 0.1219, 0.595, 0.6602]]}, "definitions": "The barrier for holes is the channel's valence edge less the insulator's, and that for electrons is the insulator's conduction edge less the channel's. By our own rule, the glass's valence edge passes over one filled level for every 20 anions, which in oxides usually puts it 0.2 to 0.7 eV under the highest, and with nitrogen can put it further. Its conduction edge passes over up to as many empty levels that are spread over fewer than ten atoms.", "notes_on_the_results": {"why_null": "Most of this design's stacks have no gap, so charge can cross their interfaces and pin the line-up. The mean barriers are left null, as are those of each stack with no gap."}, "run_times": ["r²SCAN and HSE06 on the channel's crystal in our DFT code (8 atoms): 52 s on 16 vCPUs (AMD EPYC).", "melt, quench and vibrations of the glass with PET-MAD, 6 runs (123 atoms): 1,423 to 1,888 s each on 4 vCPUs (AMD EPYC, Intel Xeon).", "r²SCAN relaxation of the glass in our DFT code, 6 runs (123 atoms): 105 to 310 s each on 16 vCPUs (AMD EPYC, Intel Xeon).", "levels of the glass in our DFT code, once with HSE06 and twice with dielectric-dependent PBE0, 6 runs (123 atoms): 286 to 684 s each on 16 vCPUs (AMD EPYC, Intel Xeon).", "melt and quench of the insulator on the channel with PET-MAD, 10 runs (279 atoms): 1,120 to 1,779 s each on 16 vCPUs (AMD EPYC).", "r²SCAN relaxation of the stack in our DFT code, 10 runs (279 atoms): 307 to 1,328 s each on 16 vCPUs (AMD EPYC, Intel Xeon)."]}